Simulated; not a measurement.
{"material": "amorphous SiO₂/largely crystalline HfO₂ with an oxide layer of 75% W and 25% Mo", "family": "dipole layers between amorphous silica and largely crystalline hafnia", "design": {"dopant": "W", "codopant": "Mo", "share": 25}, "added_cations_1e14_per_cm2": {"Mo": 1.81, "W": 5.44}, "method": "Learned potentials made this structure. NEP89 quenched the two films, and PET-MAD relaxed them, and then, with every mass set to 25 u, melted the middle of the stack at 5000 K, held it at 3200 K for 4.5 ps, cooled it to 1400 K in 9 ps and then to 100 K, and relaxed it. r²SCAN at 500 eV (PAW, Γ point, dipole correction) then relaxed it for up to 12 steps, towards 0.12 eV/Å. Atoms tagged 0 stayed where the potentials put them, and those tagged 2 moved as one body. The undoped stacks' and crystalline oxides' values were calculated beforehand in the DFT code, with the same PAW files. A threshold shift is the vacuum step of a blank, which is the same stack with a layer of HfO₂, less this stack's.", "check_against_measurements": "This method missed its check: for six elements, differences between mean shifts were 0.32 V off, where 0.25 was allowed and predicting no change gives 0.44. That supports a large change's direction, and not its size. The other quantities are unchecked. No measured shift was compared for Mo. No measured shift was compared for W.", "limits": "There is no silicon channel, gate metal or fixed charge, and the layer was put at the interface by hand. The potentials have no explicit long-range electrostatics. PET-MAD's energies favour large dipoles more than r²SCAN's do, so it probably exaggerates differences between layers. The slab's free faces can set its gap. The melt's height is fixed by an assumed volume for each oxide, which the added thickness mostly repeats.", "note": "This is one small glass. Its step scatters from glass to glass by 0.6 to 1.2 V, depending on the layer, so only the mean of many is a prediction. A state's shares are as the DFT code divides it among the atoms, and another division would give other shares.", "zero_of_the_shifts": "The blank only adds HfO₂ to HfO₂, which should shift nothing, yet its vacuum step lies 0.26 ± 0.05 V from that of the stack with no layer, for an unknown cause. So the zero of these shifts is unsure by about that much, and those from the blank were mostly more negative than the measured ones. This layer's mean shift is negative from the blank and positive from the stack with no layer, so the calculation doesn't show which way it moves a threshold.", "threshold_shift_of_all_cells_V": {"mean": -0.197, "standard_error": 0.074, "cells": 125, "mean_from_the_stack_with_no_layer": 0.069}, "r2SCAN": {"vacuum_step_hafnia_less_silica_eV": -1.275, "slab_gap_eV": 2.478, "highest_filled_state_shares": {"Si": 0.0, "O": 0.95, "Hf": 0.04, "W": 0.0, "Mo": 0.0}, "lowest_empty_state_shares": {"Si": 0.0, "O": 0.37, "Hf": 0.05, "W": 0.58, "Mo": 0.01}, "threshold_shift_V": -0.817, "largest_force_left_eV_per_angstrom": 0.18, "dopants": {"Mo": {"effective_coordination_number": 4.13, "oxygen_bond_angstrom": 1.789, "share_of_its_oxygens_on_Si": 0.0, "share_of_its_oxygens_on_Hf": 0.89}, "W": {"effective_coordination_number": 4.39, "oxygen_bond_angstrom": 1.826, "share_of_its_oxygens_on_Si": 0.12, "share_of_its_oxygens_on_Hf": 0.67}}, "Si_O_Si_bridges": 46, "oxygens_on_one_Si": 4, "O_O_bonds": 0}, "structure_from_the_learned_potentials": {"cell_angstrom": [10.5, 10.5, 31.0], "elements": "Si O Si Si Si O O O O Si O O Si O O O O O Si O O Si O O Si Si O Si O Si O O O O Si O O Si O Si O O O Si Si O Si Si Si O Si O O O Si O O O O O O O O Si O O O O O Si O O O Hf Hf Hf Hf Hf Hf O Hf O Hf O O O O O Hf Hf O O O O Hf O O O Hf O O O O O Hf O O O O Hf Hf Hf Hf O O O O O O O O Hf O Hf O O O Hf O O O O Hf O O O O Hf O Hf O O Hf O O O O W Mo W O O W O O O O O Mo O O O O O O W O O O O O W O O O W", "tags": "11110110001110111110001100100110001001000111100100111100011001000011011112122121111121212221122221111212121121221211221111211221112211222222122211111111111111111111111111111111", "positions_angstrom": [[9.162, 8.414, 11.874], [9.656, 9.934, 12.114], [6.317, 7.591, 11.814], [2.285, 7.301, 9.64], [8.864, 7.868, 6.486], [10.294, 1.957, 11.946], [1.291, 6.212, 10.349], [5.533, 2.681, 6.823], [7.373, 4.471, 6.183], [2.384, 2.802, 9.039], [3.229, 10.192, 12.702], [9.166, 3.631, 10.334], [5.397, 4.766, 11.945], [10.433, 10.126, 8.714], [4.458, 9.9, 10.351], [8.803, 0.998, 9.997], [9.08, 8.237, 10.267], [3.314, 1.744, 9.832], [7.923, 7.428, 9.501], [9.747, 3.645, 5.534], [7.304, 3.575, 8.627], [9.928, 2.061, 5.914], [6.281, 6.057, 12.317], [10.173, 7.234, 12.351], [4.35, 5.27, 8.943], [6.373, 3.944, 7.334], [2.56, 8.334, 10.859], [0.784, 9.171, 7.702], [3.167, 4.187, 8.824], [2.969, 5.4, 13.826], [0.276, 4.576, 12.092], [6.188, 0.344, 5.804], [8.029, 0.079, 7.65], [1.421, 7.861, 8.387], [0.025, 3.318, 11.117], [2.064, 2.247, 7.575], [4.922, 0.519, 8.157], [6.284, 1.848, 12.075], [10.311, 8.581, 6.565], [8.949, 4.845, 6.316], [3.718, 6.763, 9.022], [1.987, 6.261, 12.895], [7.656, 8.237, 12.465], [8.532, 4.471, 9.161], [4.645, 0.839, 9.71], [1.906, 10.106, 7.018], [2.13, 1.106, 6.442], [9.133, 0.88, 11.595], [5.07, 1.144, 6.657], [5.334, 5.141, 7.674], [3.749, 9.172, 11.587], [4.902, 8.229, 12.254], [5.823, 1.56, 10.546], [8.054, 5.854, 9.795], [7.746, 10.481, 6.044], [3.649, 1.097, 5.858], [9.071, 6.394, 5.811], [5.048, 4.897, 10.367], [6.27, 3.45, 12.254], [9.815, 1.931, 7.543], [0.899, 1.515, 5.443], [5.314, 1.162, 13.202], [9.45, 4.824, 7.873], [9.256, 0.728, 8.482], [8.181, 7.773, 7.971], [7.981, 8.925, 5.604], [4.075, 4.666, 12.905], [7.754, 1.257, 12.342], [8.751, 1.072, 5.327], [0.758, 6.114, 11.887], [6.491, 7.776, 10.186], [1.132, 3.086, 9.982], [3.236, 3.417, 18.665], [7.094, 9.162, 25.244], [3.69, 7.466, 21.401], [8.844, 6.578, 24.145], [5.342, 1.326, 24.143], [10.414, 2.507, 21.306], [5.342, 6.575, 24.146], [0.252, 10.052, 19.712], [3.733, 0.494, 21.236], [6.714, 5.476, 16.463], [7.144, 5.45, 21.339], [6.629, 3.56, 21.14], [1.841, 10.457, 25.614], [8.832, 1.434, 21.966], [0.097, 5.169, 23.666], [9.306, 4.107, 21.051], [0.093, 9.164, 25.245], [1.842, 6.576, 24.15], [0.089, 10.418, 23.661], [1.533, 1.03, 21.916], [2.491, 9.187, 21.243], [3.591, 10.414, 23.659], [0.093, 3.912, 25.247], [7.094, 2.439, 23.855], [1.84, 2.763, 25.67], [2.159, 1.673, 16.963], [8.748, 8.56, 19.551], [5.73, 3.137, 17.731], [8.839, 6.315, 22.127], [8.844, 8.013, 25.672], [3.466, 6.469, 14.879], [5.342, 10.454, 25.615], [6.882, 1.663, 20.82], [0.094, 7.695, 23.855], [1.369, 3.908, 21.693], [5.522, 6.655, 22.07], [8.841, 10.455, 25.619], [6.862, 8.881, 21.876], [8.844, 1.327, 24.144], [3.593, 9.162, 25.243], [0.61, 9.658, 21.753], [1.842, 8.016, 25.673], [4.341, 7.876, 19.495], [3.759, 5.447, 20.618], [7.095, 10.412, 23.659], [3.592, 7.688, 23.857], [1.772, 6.788, 21.985], [9.329, 8.869, 21.527], [9.594, 8.924, 17.643], [2.631, 7.864, 15.968], [0.092, 2.446, 23.852], [4.28, 1.723, 17.909], [4.584, 7.628, 16.801], [7.094, 7.689, 23.856], [8.84, 5.204, 25.616], [0.201, 5.69, 18.004], [1.662, 6.702, 17.227], [4.874, 10.177, 17.744], [5.343, 2.762, 25.669], [3.589, 5.162, 23.663], [0.117, 5.643, 21.346], [2.726, 0.75, 19.28], [7.09, 5.163, 23.661], [3.592, 2.439, 23.856], [5.341, 5.204, 25.619], [3.591, 3.911, 25.246], [8.844, 2.763, 25.672], [1.84, 1.328, 24.141], [9.94, 6.844, 19.575], [5.343, 8.014, 25.67], [7.093, 3.91, 25.244], [1.842, 5.206, 25.626], [0.481, 3.74, 17.003], [5.15, 1.245, 19.708], [7.083, 8.333, 18.125], [5.312, 8.51, 18.122], [2.803, 4.02, 20.3], [9.32, 2.496, 17.907], [4.934, 9.19, 21.636], [5.444, 1.144, 22.131], [3.888, 0.627, 14.324], [0.761, 8.385, 15.192], [1.231, 5.021, 19.587], [2.444, 1.676, 14.335], [3.568, 9.586, 15.179], [9.47, 6.405, 16.424], [9.663, 8.143, 16.02], [6.663, 5.356, 19.213], [8.153, 1.884, 19.091], [2.137, 4.249, 14.717], [0.31, 2.22, 19.35], [8.14, 2.869, 16.623], [7.385, 10.08, 20.392], [7.025, 4.412, 17.739], [8.955, 4.391, 18.347], [10.214, 0.985, 17.256], [4.587, 1.434, 15.812], [3.487, 2.641, 21.15], [1.862, 9.487, 17.461], [1.37, 2.823, 15.607], [10.467, 2.312, 14.83], [7.317, 7.486, 20.536], [8.396, 8.714, 15.07], [1.214, 0.35, 18.324]]}, "structure_after_r2SCAN": {"cell_angstrom": [10.5, 10.5, 31.0], "elements": "Si O Si Si Si O O O O Si O O Si O O O O O Si O O Si O O Si Si O Si O Si O O O O Si O O Si O Si O O O Si Si O Si Si Si O Si O O O Si O O O O O O O O Si O O O O O Si O O O Hf Hf Hf Hf Hf Hf O Hf O Hf O O O O O Hf Hf O O O O Hf O O O Hf O O O O O Hf O O O O Hf Hf Hf Hf O O O O O O O O Hf O Hf O O O Hf O O O O Hf O O O O Hf O Hf O O Hf O O O O W Mo W O O W O O O O O Mo O O O O O O W O O O O O W O O O W", "tags": "11110110001110111110001100100110001001000111100100111100011001000011011112122121111121212221122221111212121121221211221111211221112211222222122211111111111111111111111111111111", "positions_angstrom": [[9.236, 8.413, 11.895], [9.744, 9.939, 12.069], [6.385, 7.661, 11.818], [2.317, 7.351, 9.65], [8.864, 7.868, 6.486], [10.325, 1.986, 11.956], [1.385, 6.264, 10.433], [5.533, 2.681, 6.823], [7.373, 4.471, 6.183], [2.384, 2.802, 9.039], [3.32, 10.21, 12.79], [9.181, 3.683, 10.355], [5.547, 4.82, 11.865], [10.433, 10.126, 8.714], [4.563, 9.996, 10.443], [8.838, 1.027, 9.995], [9.158, 8.159, 10.294], [3.332, 1.761, 9.839], [7.958, 7.437, 9.506], [9.747, 3.645, 5.534], [7.304, 3.575, 8.627], [9.928, 2.061, 5.914], [6.396, 6.114, 12.274], [10.254, 7.251, 12.414], [4.35, 5.27, 8.943], [6.373, 3.944, 7.334], [2.629, 8.424, 10.833], [0.784, 9.171, 7.702], [3.167, 4.187, 8.824], [3.22, 5.474, 13.79], [0.353, 4.588, 12.097], [6.188, 0.344, 5.804], [8.029, 0.079, 7.65], [1.421, 7.861, 8.387], [0.045, 3.346, 11.121], [2.064, 2.247, 7.575], [4.922, 0.519, 8.157], [6.403, 1.932, 11.96], [10.311, 8.581, 6.565], [8.949, 4.845, 6.316], [3.718, 6.763, 9.022], [2.047, 6.246, 13.018], [7.72, 8.305, 12.486], [8.527, 4.478, 9.159], [4.686, 0.89, 9.705], [1.906, 10.106, 7.018], [2.13, 1.106, 6.442], [9.203, 0.883, 11.58], [5.07, 1.144, 6.657], [5.334, 5.141, 7.674], [3.807, 9.228, 11.625], [4.949, 8.243, 12.257], [5.895, 1.672, 10.446], [8.001, 5.855, 9.768], [7.746, 10.481, 6.044], [3.649, 1.097, 5.858], [9.071, 6.394, 5.811], [5.134, 4.924, 10.314], [6.455, 3.527, 12.161], [9.815, 1.931, 7.543], [0.899, 1.515, 5.443], [5.381, 1.3, 13.064], [9.45, 4.824, 7.873], [9.256, 0.728, 8.482], [8.181, 7.773, 7.971], [7.981, 8.925, 5.604], [4.202, 4.711, 12.776], [7.807, 1.239, 12.305], [8.751, 1.072, 5.327], [0.843, 6.128, 11.962], [6.554, 7.87, 10.196], [1.122, 3.082, 9.965], [3.928, 3.592, 18.727], [7.791, 9.324, 25.263], [4.381, 7.655, 21.427], [9.541, 6.74, 24.164], [6.039, 1.488, 24.162], [11.1, 2.719, 21.383], [6.039, 6.737, 24.165], [0.89, 10.236, 19.684], [4.415, 0.664, 21.242], [7.366, 5.641, 16.497], [7.899, 5.534, 21.343], [7.366, 3.662, 21.146], [2.538, 10.619, 25.632], [9.543, 1.587, 21.973], [0.794, 5.331, 23.685], [9.969, 4.327, 21.136], [0.79, 9.326, 25.264], [2.539, 6.738, 24.168], [0.786, 10.58, 23.68], [2.207, 1.239, 21.925], [3.136, 9.352, 21.287], [4.288, 10.575, 23.678], [0.79, 4.074, 25.266], [7.791, 2.601, 23.874], [2.537, 2.924, 25.689], [2.759, 1.872, 17.1], [9.408, 8.732, 19.526], [6.326, 3.264, 17.63], [9.529, 6.53, 22.15], [9.541, 8.175, 25.691], [3.87, 6.548, 14.754], [6.039, 10.616, 25.634], [7.553, 1.746, 20.856], [0.791, 7.857, 23.874], [2.066, 4.114, 21.711], [6.268, 6.879, 22.076], [9.538, 10.617, 25.638], [7.538, 8.886, 21.868], [9.541, 1.489, 24.163], [4.29, 9.324, 25.262], [1.255, 9.878, 21.727], [2.54, 8.178, 25.692], [5.017, 8.107, 19.507], [4.474, 5.66, 20.639], [7.792, 10.574, 23.678], [4.289, 7.85, 23.876], [2.469, 6.945, 22.014], [10.014, 9.008, 21.509], [10.213, 9.088, 17.584], [3.26, 7.93, 15.981], [0.789, 2.608, 23.871], [4.88, 1.893, 17.909], [5.196, 7.699, 16.802], [7.791, 7.851, 23.875], [9.537, 5.366, 25.635], [0.851, 5.812, 18.045], [2.322, 6.814, 17.276], [5.454, 10.338, 17.684], [6.04, 2.924, 25.688], [4.286, 5.323, 23.682], [0.816, 5.871, 21.355], [3.355, 0.876, 19.313], [7.787, 5.325, 23.68], [4.289, 2.601, 23.874], [6.038, 5.366, 25.638], [4.288, 4.073, 25.265], [9.541, 2.925, 25.691], [2.537, 1.49, 24.16], [10.628, 7.01, 19.57], [6.04, 8.176, 25.688], [7.79, 4.072, 25.263], [2.54, 5.367, 25.645], [1.054, 3.858, 17.089], [5.784, 1.38, 19.709], [7.695, 8.543, 18.099], [5.928, 8.677, 18.071], [3.516, 4.216, 20.354], [9.957, 2.671, 17.992], [5.619, 9.356, 21.667], [6.1, 1.321, 22.149], [4.184, 0.663, 14.333], [1.424, 8.504, 15.19], [1.923, 5.19, 19.614], [2.587, 1.512, 14.536], [4.269, 9.582, 15.118], [10.163, 6.514, 16.423], [10.318, 8.246, 15.988], [7.255, 5.425, 19.238], [8.752, 1.992, 19.106], [2.597, 4.269, 14.766], [0.888, 2.409, 19.417], [8.77, 3.048, 16.703], [8.042, 10.174, 20.417], [7.64, 4.53, 17.74], [9.564, 4.546, 18.446], [10.874, 1.211, 17.214], [4.936, 1.555, 15.727], [4.198, 2.837, 21.191], [2.502, 9.64, 17.43], [1.772, 2.896, 15.621], [10.804, 2.639, 14.84], [8.035, 7.574, 20.456], [9.089, 8.745, 14.948], [1.879, 0.516, 18.292]]}, "run_times": ["melt and quench of 2 cells with the learned potential PET-MAD, 64 runs (176 atoms): 2,081 to 5,469 s each on 4 vCPUs (AMD EPYC, Intel Xeon).", "r²SCAN relaxation, 127 runs (176 atoms): 154 to 815 s each on 16 vCPUs (AMD EPYC, Intel Xeon).", "HSE06 single point, 4 runs (176 atoms): 682 to 804 s each on 16 vCPUs (AMD EPYC, Intel Xeon)."]}